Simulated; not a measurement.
{"formula": "Sr2LuBiO6", "space_group": "P2_1/c", "property": "spin–orbit splittings at the band edges", "method": {"name": "r²SCAN with spin–orbit coupling", "program": "dft", "known_error": "In our tests on 11 semiconductors with no atom heavier than tellurium, r²SCAN's split-off energies were typically 5% under the measured ones (in Carrier and Wei, arXiv:cond-mat/0403409), while its gaps are usually too narrow, and its spin splittings have had only one test against measurement (Sakano et al., arXiv:1205.3005)."}, "notes": ["The bands, and so the gap, were made self-consistent with spin–orbit coupling, with no atom moved.", "The crystal has an inversion, which with time reversal keeps every level twofold, so no band's spins are split.", "r²SCAN puts lutetium's filled 4f level too high, so it may form the valence top here or mix into it, where a real crystal's doesn't.", "Coordinates of k are in the reciprocal axes of the conventional cell.", "The remaining notes are on the crystal's structure and ground state.", "The gap in r²SCAN is typically 20 to 30% too narrow, by our tests.", "With spin–orbit coupling a gap in r²SCAN is usually too narrow, so it needn't be nearer the real one than the gap without."], "values": {"r²SCAN_gap_without_the_coupling_eV": 2.47, "r²SCAN_gap_with_the_coupling_eV": 2.37, "valence_top_at": "zone-boundary point k = (0.5, 0, 0)", "conduction_bottom_at": "Γ", "valence_spin_splitting_meV": 0, "valence_spin_splitting_coefficient_α_eV_Å": 0, "conduction_spin_splitting_meV": 0, "conduction_spin_splitting_coefficient_α_eV_Å": 0}, "structure": {"cell": {"a": 5.859, "b": 5.949, "c": 10.175, "beta": 125.07}, "sites": [["Sr", "4e", 0.26, 0.0401, 0.7501], ["Lu", "2a", 0, 0, 0], ["Bi", "2d", 0.5, 0, 0.5], ["O", "4e", 0.1695, 0.027, 0.2556], ["O", "4e", 0.2592, 0.7047, 0.045], ["O", "4e", 0.3442, 0.2144, 0.0464]], "relaxed_in": "r²SCAN", "starting_structure": "a calculated one from the Materials Project"}, "ground_state": {"method": "r²SCAN", "program": "dft", "energy_above_hull_meV_per_atom": 0, "magnetic_order": "none"}, "notes_on_the_results": {"notes": ["Without the coupling, neither edge is a threefold level that lies clear of the other bands, so no split-off energy is given."]}, "run_times": {"this_property": ["r²SCAN+SOC single point with band energies (20 atoms, 36 k-points, with a search for the band edges over many further k-points): 23 s on 16 vCPUs (AMD EPYC)."]}}